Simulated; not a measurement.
{"formula": "Ti7Sn4", "space_group": "R-3m", "property": "orbital make-up of the electronic states", "method": {"name": "r²SCAN, with Löwdin's projections of the states", "program": "our DFT code", "known_error": "In our tests on 61 crystals, our DFT code and VASP agreed within 0.05 eV on a centre and 1 point on a share nine times in ten, but another choice of orbitals often changes a share by 10 to 60% of itself, and typically moves a centre by 0.1 eV, or by 0.3 for an early metal's d and 0.7 for a metal's p."}, "notes": ["Our DFT code projects the states on free atoms' orbitals, made orthogonal by Löwdin's method, and our own script averages over energy, so counts and shares are approximate.", "A shell's centre is the mean energy of the middle 80% of its filled states, over all its element's atoms, and its marks are the means around their 10% and 90% points. Its count includes its share of the bonds, so a formally empty shell has one too.", "Energies are from the Fermi level, and states are counted down to −17 eV. A shell may have gaps between its marks, so its centre is a mean and needn't be a level. Weight in a distant band can pull a mark far out, and the centre too.", "Densities of states are of both spins, and are converged to about 5%, except beside narrow peaks and in dips. Those at the Fermi level are averaged over about 0.1 eV, so beside a steep edge they take in its tail.", "The rest of the states lies in shells that aren't named, such as most elements' outer s, or in no orbital, as between the atoms. Most metals' empty p shells aren't projected on, so their neighbours' counts and shares take in part of that weight.", "These states are calculated without spin–orbit coupling, which would split Sn 5p.", "The remaining notes are on the crystal's structure and ground state.", "r²SCAN can give a metal moments that are too large, or that the real one lacks, and can choose the wrong order."], "structure": {"cell": {"a": 5.735, "c": 22.25}, "sites": [["Ti", "3a", 0, 0, 0], ["Ti", "18h", 0.1625, 0.8375, 0.4402], ["Sn", "6c", 0, 0, 0.1226], ["Sn", "6c", 0, 0, 0.332]], "relaxed_in": "r²SCAN", "starting_structure": "a calculated one from the Open Quantum Materials Database"}, "values": {"filled_shells": {"Ti 3d": {"electrons_per_atom": 2.9, "centre_eV": -1.47, "lower_mark_eV": -3.9, "upper_mark_eV": -0.3}, "Sn 5s": {"electrons_per_atom": 1.4, "centre_eV": -8.0, "lower_mark_eV": -9.4, "upper_mark_eV": -4.7}, "Sn 5p": {"electrons_per_atom": 3.2, "centre_eV": -2.94, "lower_mark_eV": -5.3, "upper_mark_eV": -1.3}}, "states_at_the_fermi_level_per_eV_per_atom": 0.54, "mean_states_per_eV_per_atom_in_ranges_from_the_fermi_level": {"−1.5 to 0 eV": 0.84, "−0.3 to 0 eV": 0.68, "0 to 0.3 eV": 0.66, "0 to 1.5 eV": 1.04}, "shares_at_the_fermi_level_percent": {"Ti 3d": 85, "Sn 5p": 9, "Sn 5s": 1, "the rest": 6}, "states_at_the_fermi_level_per_eV_per_atom_of_its_element": {"Ti 3d": 0.72, "Sn 5s": 0.008, "Sn 5p": 0.14}}, "ground_state": {"method": "r²SCAN", "program": "our DFT code", "energy_above_hull_meV_per_atom": 30, "magnetic_order": "antiferromagnetic"}, "notes_on_the_results": {"notes": ["Within 1.5 eV of the Fermi level the density of states, per eV and atom and averaged over about 0.1 eV, is highest (1.61) at +1.35 eV. Within 1.5 eV of the Fermi level it is lowest (0.54) at the Fermi level."]}, "run_times": {"this_property": ["Our DFT code, r²SCAN single point with density of states (22 atoms, 7×7×7 k-mesh, 13×13×13 k-mesh for the density of states, spin-polarised): 15 min on 16 vCPUs (AMD EPYC)."]}}